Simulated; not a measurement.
{"series": "Loss of F from HfF3Z as a radical, in the gas", "what_changes": "the ligand Z, which stays", "about": "These values are gathered from the members' own records, and the series may have further members that aren't given here. A pair of members is compared in the methods that have both. The methods disagree on it if two put it in opposite orders, each by more than any stated margin, and it's otherwise too close to tell if one is within that margin. Signs are counted likewise. A percentage is null where the mean size is within the margin. Agreement between methods doesn't show that they're right.", "quantities": [{"quantity": "the reaction's enthalpy at 298 K, in kJ/mol", "methods_and_checks": ["Single points, in Gaussian bases, on PBE0-D3(BJ) structures, with shared vibrational and spin–orbit terms. CCSD(T) is in a triple-zeta basis, with MP2's correction to quadruple zeta. A member may never have been made. The check that follows covers only the members that are marked as within it. On 30 measured transition metals' bond enthalpies (nearly all to F, Cl or methyl, and none of them to Zr or Hf), ωB97M-V is off by a mean of 18 kJ/mol (4.8%), and passes the marks that were set beforehand."], "members": [{"member": "HfCpF3 (Z = Cp)", "ωB97M-V": 650.8, "PBE0-D3(BJ)": 632.7, "r²SCAN-D4": 647.6, "ωB97M(2)": 646.7, "CCSD(T)": 656.6}, {"member": "Hf(MeCp)F3 (Z = MeCp, methylcyclopentadienyl)", "ωB97M-V": 652.8, "PBE0-D3(BJ)": 633.6, "r²SCAN-D4": 648.8, "ωB97M(2)": 648.5, "CCSD(T)": 658.1}, {"member": "HfF4 (Z = F)", "ωB97M-V": 665.3, "PBE0-D3(BJ)": 648.9, "r²SCAN-D4": 662.4, "ωB97M(2)": 660.6, "CCSD(T)": 674.3}, {"member": "HfF3Cl (Z = Cl)", "ωB97M-V": 663.3, "PBE0-D3(BJ)": 647.8, "r²SCAN-D4": 661.8, "ωB97M(2)": 659.2, "CCSD(T)": 671.8}, {"member": "HfF3(OH) (Z = OH, hydroxo)", "ωB97M-V": 666.1, "PBE0-D3(BJ)": 649.0, "r²SCAN-D4": 662.0, "ωB97M(2)": 660.5, "CCSD(T)": 673.6}], "agreement": {"margin": 4.0, "all methods": {"on_each_member's_sign": {"agree": 5, "disagree": 0}, "on_each_pair's_order": {"agree": 6, "disagree": 0, "too_close_to_tell": 4}}, "PBE0-D3(BJ) against ωB97M-V": {"on_each_member's_sign": {"agree": 5, "disagree": 0}, "on_each_pair's_order": {"agree": 6, "disagree": 0, "too_close_to_tell": 4}, "mean_difference": -17.3, "mean_absolute_difference_as_percent_of_the_mean_size": 2.6, "mean_absolute_difference_in_changes_between_members_as_percent_of_their_mean_size": 21.1}, "r²SCAN-D4 against ωB97M-V": {"on_each_member's_sign": {"agree": 5, "disagree": 0}, "on_each_pair's_order": {"agree": 6, "disagree": 0, "too_close_to_tell": 4}, "mean_difference": -3.14, "mean_absolute_difference_as_percent_of_the_mean_size": 0.5, "mean_absolute_difference_in_changes_between_members_as_percent_of_their_mean_size": 14.6}, "ωB97M(2) against ωB97M-V": {"on_each_member's_sign": {"agree": 5, "disagree": 0}, "on_each_pair's_order": {"agree": 6, "disagree": 0, "too_close_to_tell": 4}, "mean_difference": -4.56, "mean_absolute_difference_as_percent_of_the_mean_size": 0.7, "mean_absolute_difference_in_changes_between_members_as_percent_of_their_mean_size": 8.4}, "CCSD(T) against ωB97M-V": {"on_each_member's_sign": {"agree": 5, "disagree": 0}, "on_each_pair's_order": {"agree": 6, "disagree": 0, "too_close_to_tell": 4}, "mean_difference": 7.22, "mean_absolute_difference_as_percent_of_the_mean_size": 1.1, "mean_absolute_difference_in_changes_between_members_as_percent_of_their_mean_size": 23.4}}}, {"quantity": "the length of the bond that breaks, in Å", "methods_and_checks": ["Relaxed in PBE0-D3(BJ), in the DFT code. On 33 measured gas-phase bond lengths, PBE0-D3(BJ) is off by a mean of 0.009 Å (0.5%), and passes the marks that were set beforehand."], "members": [{"member": "HfCpF3 (Z = Cp)", "PBE0-D3(BJ)": 1.905}, {"member": "Hf(MeCp)F3 (Z = MeCp, methylcyclopentadienyl)", "PBE0-D3(BJ)": 1.907}, {"member": "HfF4 (Z = F)", "PBE0-D3(BJ)": 1.887}, {"member": "HfF3Cl (Z = Cl)", "PBE0-D3(BJ)": 1.881}, {"member": "HfF3(OH) (Z = OH, hydroxo)", "PBE0-D3(BJ)": 1.896}]}]}